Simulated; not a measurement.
{"material": "amorphous SiO₂/largely crystalline HfO₂ with an oxide layer of Nd", "family": "dipole layers between amorphous silica and largely crystalline hafnia", "design": {"dopant": "Nd", "codopant": null, "share": 50}, "added_cations_1e14_per_cm2": {"Nd": 7.26}, "method": "Learned potentials made this structure. NEP89 quenched the two films, and PET-MAD relaxed them, and then, with every mass set to 25 u, melted the middle of the stack at 5000 K, held it at 3200 K for 4.5 ps, cooled it to 1400 K in 9 ps and then to 100 K, and relaxed it. r²SCAN in our DFT code at 500 eV (PAW, Γ point, dipole correction) then relaxed it for up to 12 steps, towards 0.12 eV/Å. Atoms tagged 0 stayed where the potentials put them, and those tagged 2 moved as one body. The undoped stacks' and crystalline oxides' values were calculated beforehand in our DFT code, with the same PAW files. A threshold shift is the vacuum step of a blank, which is the same stack with a layer of HfO₂, less this stack's. The learned potential is poor for open 4f shells, so it melted La in place of Nd, and only the DFT relaxation tells the two apart. There Nd is trivalent, with its 4f electrons held in the core, so their levels are left out of the gap.", "check_against_measurements": "This method missed its check: for six elements, differences between mean shifts were 0.32 V off, where 0.25 was allowed and predicting no change gives 0.44. That supports a large change's direction, and not its size. The other quantities are unchecked. No measured shift was compared for Nd.", "limits": "There is no silicon channel, gate metal or fixed charge, and the layer was put at the interface by hand. The potentials have no explicit long-range electrostatics. PET-MAD's energies favour large dipoles more than r²SCAN's do, so it probably exaggerates differences between layers. The slab's free faces can set its gap. The melt's height is fixed by an assumed volume for each oxide, which the added thickness mostly repeats.", "note": "This is one small glass. Its step scatters from glass to glass by 0.6 to 1.2 V, depending on the layer, so only the mean of many is a prediction. A state's shares are as our DFT code divides it among the atoms, and another division would give other shares.", "caution": "Some of these results are doubtful; see the notes after them.", "zero_of_the_shifts": "The blank only adds HfO₂ to HfO₂, which should shift nothing, yet its vacuum step lies 0.26 ± 0.05 V from that of the stack with no layer, for an unknown cause. So the zero of these shifts is unsure by about that much, and those from the blank were mostly more negative than the measured ones.", "threshold_shift_of_all_cells_V": {"mean": -0.508, "standard_error": 0.069, "cells": 127, "mean_from_the_stack_with_no_layer": -0.242}, "r2SCAN": {"vacuum_step_hafnia_less_silica_eV": -0.12, "slab_gap_eV": 3.98, "highest_filled_state_shares": {"O": 0.96, "Si": 0.0, "Hf": 0.04, "Nd": 0.0}, "lowest_empty_state_shares": {"O": 0.5, "Si": 0.03, "Hf": 0.23, "Nd": 0.24}, "threshold_shift_V": -0.796, "largest_force_left_eV_per_angstrom": 0.201, "dopants": {"Nd": {"effective_coordination_number": 5.66, "oxygen_bond_angstrom": 2.419, "share_of_its_oxygens_on_Si": 0.57, "share_of_its_oxygens_on_Hf": 0.6}}, "Si_O_Si_bridges": 40, "oxygens_on_one_Si": 17, "O_O_bonds": 0}, "structure_from_the_learned_potentials": {"cell_angstrom": [10.5, 10.5, 30.0], "elements": "O O O O O O O O O O Si O O Si O Si O Si Si Si O O Si O Si Si O O O O O O O O O Si Si Si Si O O O O Si Si Si Si O O O O O O Si O Si Si Si O Si Si O O O Si O O O O O O O O O Hf O O Hf O O O O Hf Hf O Hf Hf O O O O O O O Hf Hf Hf O O O Hf O O O O Hf O O O O O Hf Hf O O O O Hf O O O Hf Hf O O Hf Hf O O O Hf O Hf O O Hf Hf O Hf O Hf O O O Nd Nd Nd O O O Nd Nd O O O Nd O Nd O Nd O O O O", "tags": "11111101011001100110110011000111111010000000110010101101010001010100000021221212222211112112111112211221111222121222221121212211222221111121221111111111111111111111", "positions_angstrom": [[1.344, 6.152, 11.609], [6.974, 6.838, 13.966], [9.388, 10.246, 11.167], [1.532, 10.401, 10.375], [0.322, 7.983, 12.973], [10.053, 5.43, 13.688], [4.453, 9.65, 7.1], [0.689, 1.888, 11.791], [8.537, 1.467, 6.651], [9.242, 6.343, 11.449], [2.742, 5.352, 11.582], [7.376, 3.233, 5.338], [0.946, 4.693, 7.34], [2.997, 4.149, 17.56], [5.638, 0.282, 10.982], [6.876, 3.673, 9.261], [5.668, 2.308, 6.863], [5.82, 1.28, 12.383], [1.026, 3.11, 10.796], [7.638, 4.477, 6.379], [7.625, 4.608, 10.379], [6.99, 2.105, 9.713], [7.037, 1.801, 6.123], [3.736, 7.984, 9.159], [0.783, 1.26, 13.311], [10.487, 10.277, 9.913], [4.227, 7.091, 6.752], [0.634, 2.072, 6.931], [2.06, 8.692, 7.233], [7.348, 8.869, 15.781], [3.943, 3.431, 16.468], [3.622, 5.636, 10.253], [7.366, 0.882, 12.731], [10.155, 3.99, 10.756], [9.962, 7.282, 17.455], [10.15, 5.696, 7.364], [7.147, 8.441, 14.214], [1.544, 3.213, 7.669], [5.978, 0.838, 9.51], [6.539, 0.26, 5.746], [0.088, 8.867, 9.065], [5.784, 6.479, 8.728], [7.687, 3.846, 7.877], [4.573, 2.698, 7.989], [1.461, 8.757, 13.845], [4.674, 6.85, 9.925], [0.469, 8.68, 7.483], [9.09, 5.178, 6.238], [5.023, 7.526, 11.335], [5.279, 3.87, 8.904], [5.623, 8.884, 13.823], [10.352, 9.984, 6.708], [3.552, 5.484, 12.967], [8.717, 10.482, 12.627], [9.738, 0.863, 8.838], [0.009, 6.446, 12.542], [5.798, 6.813, 7.121], [9.175, 5.202, 10.305], [4.536, 1.378, 8.945], [9.944, 0.983, 7.238], [3.575, 8.362, 7.57], [8.323, 9.063, 13.301], [6.461, 5.6, 6.292], [2.312, 3.773, 11.562], [6.073, 9.755, 6.963], [5.732, 2.877, 12.35], [9.519, 5.755, 8.857], [6.605, 8.215, 6.811], [3.15, 3.108, 7.328], [6.627, 10.364, 8.378], [1.504, 2.949, 9.257], [10.481, 7.232, 6.966], [4.758, 1.328, 22.845], [9.851, 7.805, 20.733], [1.256, 8.049, 24.234], [1.253, 9.303, 22.651], [1.473, 6.772, 19.472], [6.504, 5.465, 23.134], [4.055, 7.906, 18.396], [1.258, 6.578, 22.846], [6.504, 4.09, 24.604], [8.252, 9.305, 22.651], [10.005, 5.466, 23.134], [4.757, 2.798, 24.236], [6.363, 5.275, 17.408], [1.092, 8.775, 20.537], [1.254, 4.365, 20.229], [10.034, 5.198, 21.031], [8.255, 6.58, 22.844], [0.047, 1.365, 17.362], [0.699, 9.462, 18.679], [1.258, 4.052, 22.654], [5.596, 6.138, 20.286], [10.038, 10.391, 20.883], [6.158, 3.592, 16.192], [0.379, 1.112, 19.335], [3.578, 9.912, 18.88], [3.007, 1.65, 24.662], [3.005, 4.091, 24.612], [3.116, 8.563, 20.613], [8.743, 3.5, 20.607], [10.0, 1.651, 24.661], [3.007, 6.901, 24.662], [6.706, 2.943, 20.516], [5.598, 1.925, 15.179], [9.524, 6.424, 19.218], [1.0, 8.732, 15.372], [6.505, 9.341, 24.61], [8.256, 1.333, 22.836], [4.755, 6.58, 22.843], [2.233, 0.468, 20.03], [10.003, 0.215, 23.135], [6.019, 4.461, 19.269], [6.504, 6.899, 24.661], [10.005, 6.901, 24.66], [4.761, 9.304, 22.649], [4.752, 4.053, 22.653], [3.005, 0.215, 23.134], [2.901, 5.199, 21.066], [8.79, 1.98, 19.305], [1.254, 1.328, 22.851], [3.72, 6.709, 20.056], [4.757, 8.049, 24.234], [8.17, 10.143, 18.656], [3.006, 9.342, 24.603], [8.255, 2.799, 24.23], [6.889, 1.204, 19.25], [0.254, 2.684, 20.636], [8.255, 4.057, 22.648], [6.51, 1.648, 24.659], [8.254, 8.05, 24.235], [10.004, 4.093, 24.605], [6.508, 0.213, 23.134], [4.362, 7.28, 15.738], [3.033, 9.966, 17.016], [4.784, 6.878, 13.926], [8.296, 9.191, 20.464], [5.365, 0.051, 18.361], [1.255, 2.801, 24.238], [6.177, 2.719, 18.021], [3.006, 5.463, 23.139], [10.0, 9.342, 24.606], [1.904, 5.002, 16.667], [7.957, 4.974, 19.513], [4.768, 10.396, 15.592], [2.014, 7.357, 17.036], [3.798, 3.187, 13.94], [1.432, 2.283, 14.344], [10.347, 4.586, 18.613], [5.544, 4.804, 14.535], [6.227, 7.506, 17.55], [3.41, 9.6, 11.471], [4.428, 0.753, 13.096], [2.12, 3.237, 18.621], [1.619, 10.316, 13.254], [10.402, 3.52, 16.549], [8.083, 3.701, 15.485], [7.714, 4.611, 13.427], [7.787, 7.618, 19.297], [9.664, 9.55, 16.831], [2.952, 8.2, 13.465], [6.773, 0.031, 20.923], [3.916, 5.096, 18.553], [9.755, 0.754, 13.643]]}, "structure_after_r2SCAN": {"cell_angstrom": [10.5, 10.5, 30.0], "elements": "O O O O O O O O O O Si O O Si O Si O Si Si Si O O Si O Si Si O O O O O O O O O Si Si Si Si O O O O Si Si Si Si O O O O O O Si O Si Si Si O Si Si O O O Si O O O O O O O O O Hf O O Hf O O O O Hf Hf O Hf Hf O O O O O O O Hf Hf Hf O O O Hf O O O O Hf O O O O O Hf Hf O O O O Hf O O O Hf Hf O O Hf Hf O O O Hf O Hf O O Hf Hf O Hf O Hf O O O Nd Nd Nd O O O Nd Nd O O O Nd O Nd O Nd O O O O", "tags": "11111101011001100110110011000111111010000000110010101101010001010100000021221212222211112112111112211221111222121222221121212211222221111121221111111111111111111111", "positions_angstrom": [[1.238, 6.142, 11.361], [7.002, 6.891, 13.705], [9.521, 10.225, 11.131], [1.626, 10.504, 10.192], [0.323, 8.035, 12.738], [10.127, 5.476, 13.565], [4.453, 9.65, 7.1], [0.595, 1.85, 11.692], [8.537, 1.467, 6.651], [9.154, 6.34, 11.41], [2.635, 5.356, 11.419], [7.376, 3.233, 5.338], [0.946, 4.693, 7.34], [3.113, 3.836, 16.938], [5.663, 0.267, 10.972], [6.876, 3.673, 9.261], [5.668, 2.308, 6.863], [5.879, 1.45, 12.543], [0.948, 3.089, 10.755], [7.638, 4.477, 6.379], [7.595, 4.632, 10.373], [7.018, 2.101, 9.634], [7.037, 1.801, 6.123], [3.736, 7.984, 9.159], [0.808, 1.215, 13.186], [10.562, 10.302, 9.866], [4.227, 7.091, 6.752], [0.634, 2.072, 6.931], [2.06, 8.692, 7.233], [7.292, 8.861, 15.571], [4.118, 3.048, 15.912], [3.534, 5.614, 10.106], [7.499, 1.018, 12.462], [10.069, 3.956, 10.726], [10.136, 7.093, 16.89], [10.15, 5.696, 7.364], [7.114, 8.485, 13.995], [1.544, 3.213, 7.669], [5.978, 0.838, 9.51], [6.539, 0.26, 5.746], [0.088, 8.867, 9.065], [5.784, 6.479, 8.728], [7.687, 3.846, 7.877], [4.573, 2.698, 7.989], [1.561, 8.741, 13.536], [4.644, 6.8, 9.88], [0.469, 8.68, 7.483], [9.09, 5.178, 6.238], [5.096, 7.337, 11.305], [5.279, 3.87, 8.904], [5.616, 8.963, 13.583], [10.352, 9.984, 6.708], [3.429, 5.496, 12.803], [8.764, 10.54, 12.514], [9.738, 0.863, 8.838], [0.003, 6.49, 12.4], [5.798, 6.813, 7.121], [9.144, 5.196, 10.27], [4.536, 1.378, 8.945], [9.944, 0.983, 7.238], [3.575, 8.362, 7.57], [8.333, 9.13, 13.177], [6.461, 5.6, 6.292], [2.22, 3.771, 11.517], [6.073, 9.755, 6.963], [5.643, 2.95, 12.002], [9.519, 5.755, 8.857], [6.605, 8.215, 6.811], [3.15, 3.108, 7.328], [6.627, 10.364, 8.378], [1.504, 2.949, 9.257], [10.481, 7.232, 6.966], [4.919, 1.126, 22.223], [9.964, 7.594, 20.105], [1.417, 7.847, 23.613], [1.414, 9.101, 22.03], [1.606, 6.523, 18.875], [6.666, 5.263, 22.512], [3.938, 7.809, 17.775], [1.419, 6.376, 22.225], [6.665, 3.888, 23.983], [8.413, 9.103, 22.03], [10.166, 5.264, 22.512], [4.919, 2.596, 23.614], [6.494, 5.104, 16.822], [1.192, 8.575, 19.968], [1.387, 4.146, 19.626], [10.178, 5.008, 20.406], [8.416, 6.378, 22.222], [0.085, 1.124, 16.773], [0.935, 9.288, 18.096], [1.42, 3.85, 22.033], [5.663, 6.112, 19.381], [10.176, 10.178, 20.278], [6.353, 3.484, 15.607], [0.483, 0.923, 18.74], [3.581, 9.809, 18.289], [3.168, 1.448, 24.04], [3.166, 3.889, 23.991], [3.199, 8.368, 20.085], [8.869, 3.324, 19.996], [10.162, 1.449, 24.04], [3.168, 6.699, 24.04], [6.802, 2.76, 19.886], [5.994, 1.859, 14.318], [9.601, 6.22, 18.609], [1.213, 8.606, 15.076], [6.666, 9.139, 23.988], [8.417, 1.131, 22.214], [4.917, 6.378, 22.221], [2.349, 0.342, 19.524], [10.164, 0.013, 22.513], [6.114, 4.284, 18.649], [6.665, 6.697, 24.039], [10.166, 6.699, 24.038], [4.923, 9.102, 22.028], [4.914, 3.851, 22.032], [3.166, 0.013, 22.512], [3.076, 4.967, 20.436], [8.908, 1.818, 18.713], [1.416, 1.126, 22.23], [3.725, 6.555, 19.43], [4.918, 7.847, 23.612], [8.374, 10.003, 18.11], [3.167, 9.14, 23.981], [8.417, 2.597, 23.609], [7.029, 1.012, 18.671], [0.356, 2.494, 20.045], [8.417, 3.855, 22.027], [6.671, 1.446, 24.037], [8.416, 7.848, 23.614], [10.165, 3.891, 23.984], [6.669, 0.011, 22.512], [4.323, 7.157, 15.317], [3.125, 10.241, 16.477], [4.817, 6.863, 13.507], [8.418, 8.987, 19.858], [5.465, -0.169, 17.808], [1.417, 2.599, 23.617], [6.344, 2.504, 17.367], [3.168, 5.261, 22.517], [10.162, 9.14, 23.985], [2.062, 4.651, 15.964], [8.03, 4.815, 18.962], [4.957, 10.486, 15.339], [2.049, 6.964, 16.506], [3.766, 3.234, 13.579], [1.456, 2.303, 14.145], [10.446, 4.377, 18.01], [5.636, 4.772, 14.103], [6.125, 7.313, 17.108], [3.5, 9.798, 11.33], [4.306, 0.87, 12.934], [2.224, 2.98, 18.017], [1.673, 10.322, 13.035], [10.495, 3.284, 15.946], [8.254, 3.618, 14.963], [7.791, 4.787, 13.074], [7.906, 7.467, 18.63], [9.773, 9.348, 16.324], [2.993, 8.194, 13.004], [6.91, -0.163, 20.321], [3.979, 4.887, 17.856], [9.815, 0.695, 13.622]]}, "notes_on_the_results": {"known_limit": "Where our DFT code holds a lanthanide's 4f shell in the core, it uses pslibrary's PAW files with an added f projector. That projector was set by agreement with VASP, so a repeat in VASP isn't wholly independent. "}, "run_times": ["melt and quench of 2 cells with the learned potential PET-MAD, 64 runs (164 atoms): 2,869 to 5,592 s each on 4 vCPUs (AMD EPYC, Intel Xeon).", "r²SCAN relaxation in our DFT code, 127 runs (164 atoms): 146 to 1,504 s each on 16 vCPUs (AMD EPYC, Intel Xeon).", "HSE06 single point in our DFT code, 4 runs (164 atoms): 504 to 680 s each on 16 vCPUs (AMD EPYC, Intel Xeon)."]}